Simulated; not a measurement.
{"formula": "BiSiTe3", "space_group": "R-3", "property": "point defect", "of": {"defect": "Te vacancy"}, "method": {"name": "DD-RSH-CAM supercell at one k-point, with the atoms held where r²SCAN+rVV10 left them after a search in PBEsol, and corrected for its size", "program": "VASP 6.6.1, with our DFT code for the band gap and the permittivities, and pydefect 0.10.1 for the correction", "known_error": "Seven anion vacancies' levels were 0.2 eV from measured ones on average."}, "notes": ["Charges from +2 to −4 were calculated, in a supercell of 50 atoms whose images lie 11.1 Å apart. There, at one mean-value k-point, away from Γ, VASP relaxed 14 defect structures with PBEsol, and then, with r²SCAN+rVV10, the best at each charge that the defect held. A relaxation stops, often at its first step in the second functional, once it is predicted to gain under 4 meV more in the first or 8 meV in the second, and that gain is counted. One that runs out of steps may have up to 50 meV left. The size correction (after Kumagai and Oba) uses a static permittivity of 10 to 33 by axis.", "The remaining notes are on the crystal's structure and ground state.", "The ground state's two gaps alone don't show whether spin–orbit coupling has inverted the bands.", "Without spin–orbit coupling, the gap in r²SCAN+rVV10 of a compound of Pb, Bi or Po can be far wider than the real one, as it is in PbTe and Bi₂Te₃.", "With spin–orbit coupling a gap in r²SCAN+rVV10 is usually too narrow, unless the bands are inverted, so it needn't be nearer the real one than the gap without."], "caution": "Some of these results are doubtful; see the notes after them.", "structure": {"cell": {"a": 7.302, "c": 21.84}, "sites": [["Bi", "6c", 0, 0, 0.1671], ["Si", "6c", 0, 0, 0.4471], ["Te", "18f", 0.002, 0.3272, 0.591]], "relaxed_in": "r²SCAN+rVV10", "starting_structure": "a calculated one from the Open Quantum Materials Database"}, "values": {"host_band_gap_eV": 1.23, "stable_charges": null, "transition_levels": [{"charges": "+2/0", "above_valence_band_eV": null, "below_conduction_band_eV": null}, {"charges": "0/-2", "above_valence_band_eV": null, "below_conduction_band_eV": null}]}, "ground_state": {"method": "r²SCAN+rVV10", "program": "our DFT code", "energy_above_hull_meV_per_atom": 0, "magnetic_order": "none"}, "notes_on_the_results": {"notes": ["VASP then ran DD-RSH-CAM on five of the defect's structures and on the perfect cell, with the atoms held. Those are the states that were stable in r²SCAN or might become so, and the hybrid hasn't tested any other charge. The valence-band top is the perfect cell's highest level, moved by r²SCAN's step from its k-point to the true top, and the gap of 1.2 eV is DD-RSH-CAM's by our DFT code. These values leave out spin–orbit coupling, which narrows the ground state's gap by 0.73 eV. DD-RSH-CAM's share of exact exchange falls from 100% at short range to 8% at long range, which is the inverse of the crystal's electronic permittivity, and is half way between at 0.4 Å.", "As the Fermi level rises through the gap, the defect's charge seems to go from +2 to 0, then −2. (+2/0) isn't settled, and came out 0.21 eV above the valence-band top and 1.02 eV below the conduction-band bottom. It takes more than one electron at once (negative U), and there the charge +1 lies 0.14 eV higher. (0/−2) isn't settled: at a charge of −1, its hole might trap itself in so polar a crystal, and no distortion that would trap it was calculated. Whatever that state's energy, the charges 0 and −2 cross 0.78 eV above the valence-band top and 0.45 eV below the conduction-band bottom. The charge of 0 may not be stable at all, since the state at a charge of −1 may lie lower.", "Counting from the valence-band top, the study from r²SCAN+rVV10's energies, in HSE06's gap of 1.2 eV, has (+2/0) at 0.08 eV; (0/−2) unsettled at 0.73 eV. That puts (+2/0) 1.16 eV below HSE06's conduction-band bottom.", "At a charge of 0, its nearest Si (at first 2.52 Å away) moves about 0.5 Å inwards. At a charge of −2, its nearest Si (at first 2.52 Å away) moves about 0.4 Å inwards, and two Bi have formed a bond of 3.27 Å. At a charge of +2, its nearest Si (at first 2.52 Å away) moves about 0.95 Å outwards, and one Si and one Te have formed a bond of 2.70 Å.", "That near the valence-band top, and at so high a charge, (+2/0) may not lie in the gap at all, given the error of the correction for the cell's size."]}, "run_times": {"this_property": ["Our DFT code, r²SCAN DFPT permittivity and Born charges with their ground state (10 atoms, 81 k-points, further k-points of its own for the field's response): 1.7 min on 16 vCPUs (AMD EPYC).", "Our DFT code, RPA@r²SCAN dielectric matrix at one q-point with its ground state (10 atoms, 4 k-points, 1,402 empty bands, 150 eV screening cutoff): 40 s on 16 vCPUs (AMD EPYC).", "Our DFT code, DD-RSH-CAM single point (10 atoms, 4×4×4 k-mesh): 1.7 min on 16 vCPUs (AMD EPYC).", "Our DFT code, DD-RSH-CAM's screened stand-in single point with band energies (10 atoms, 4×4×4 k-mesh, bands at 2 k-points): 2.4 min on 16 vCPUs (AMD EPYC).", "Our DFT code, r²SCAN single point, 2 runs (10 atoms): 7 s (32 k-points) and 12 s (5×5×5 k-mesh) on 4 vCPUs (AMD EPYC).", "Our DFT code, r²SCAN single point with band energies, 3 runs (10 atoms): from 7 s (32 k-points, bands at 4 k-points) to 21 s (32 k-points, bands at 51 k-points) on 4 vCPUs (AMD EPYC), summing to 38 s.", "Our DFT code, HSE06 single point with band energies (10 atoms, 4×4×4 k-mesh, bands at 2 k-points): 1.7 min on 16 vCPUs (AMD EPYC).", "Our DFT code, r²SCAN DFPT Γ-point phonons, permittivity and Born charges with their ground state (10 atoms, 81 k-points, further k-points of its own for the field's response): 97 s on 16 vCPUs (AMD EPYC).", "pydefect, finite-size charge corrections, 23 runs: 2 to 3 s each on 4 vCPUs, summing to 52 s.", "Its runs, timed or not, include those on the perfect crystal, and the semilocal search for the defect's structures."]}}